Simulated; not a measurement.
{"formula": "Na3LiMn2O6", "space_group": "C2/m", "property": "effective masses", "method": {"name": "r²SCAN+U without spin–orbit coupling or phonons, as the bare bands' conductivity masses, averaged over each edge's carriers at 300 K", "program": "The DFT code and BoltzTraP2 26.3.1"}, "notes": ["A carrier's mass is the harmonic mean over directions.", "The distance to the next band is the least at one k-point, among the states within 0.1 eV of the edge.", "The moments are held in their order, which a real crystal may have lost at 300 K. Another order, even of nearly the same energy, can halve or double a heavy mass.", "These masses can depend strongly on the U, and with the same U two codes differed by a quarter in one of our tests. Real carriers in such a crystal may hop as small polarons, which are left out.", "Coordinates of k are in the reciprocal axes of the conventional cell.", "The remaining notes are on the crystal's structure and ground state.", "In our tests on oxides, the gap in r²SCAN with a U missed measured ones by 0.5 eV on average, and was about as often too wide as too narrow.", "r²SCAN+U can choose the wrong magnetic order, or give one to a crystal that really has none."], "caution": "Some of these results are doubtful; see the notes after them.", "values": {"electron_mass_mₑ": 3.3, "electron_masses_by_direction_mₑ": {"at 3° from [101]": 2.5, "along b": 2.6, "at 6° from [10−1]": 7.0}, "electron_density_of_states_mass_mₑ": 5.1, "effective_density_of_conduction_states_at_300_K_per_cm3": 2.9e+20, "conduction_bottom_at": "near k = (0.72, 0, −0.31)", "distance_to_the_next_conduction_band_of_its_spin_eV": 0.22, "hole_mass_mₑ": 4.6, "hole_masses_by_direction_mₑ": {"at 3° from a": 3.2, "along b": 3.5, "at 3° from the normal to the ab plane": 20}, "hole_density_of_states_mass_mₑ": 7.9, "effective_density_of_valence_states_at_300_K_per_cm3": 5.6e+20, "valence_top_at": "near k = (0.31, 1, −0.19)", "distance_to_the_next_valence_band_of_its_spin_eV": 0.2}, "structure": {"cell": {"a": 5.157, "b": 8.952, "c": 5.352, "beta": 106.49}, "sites": [["Na", "2a", 0, 0, 0], ["Na", "4h", 0, 0.1561, 0.5], ["Li", "2d", 0, 0.5, 0.5], ["Mn", "4g", 0, 0.3327, 0], ["O", "4i", 0.3227, 0, 0.7838], ["O", "8j", 0.2504, 0.3132, 0.7961]], "relaxed_in": "r²SCAN+U (U = 1.7 eV on Mn)", "starting_structure": "a calculated one from the Open Quantum Materials Database"}, "ground_state": {"method": "r²SCAN+U", "program": "dft", "energy_above_hull_meV_per_atom": 47, "magnetic_order": "antiferromagnetic"}, "notes_on_the_results": {"notes": ["HSE06 puts the valence top at Γ, so the holes' masses may differ from these.", "The remaining notes are on the crystal's structure and ground state.", "The crystal lies 47 meV per atom above another structure of this formula, one from Alexandria in space group C2/m too but with its atoms arranged differently."], "on_the_method": {"known_error": "We have no test on magnets or on bands as narrow as its electrons' and holes', whose masses depend strongly on the functional and the U, and whose real carriers often hop as small polarons."}}, "run_times": {"this_property": ["r²SCAN+U single point with band energies, 6 runs (12 atoms, 7×7×7 k-mesh, spin-polarised): from 18 s (bands at 9 k-points) to 55 s (bands at 320 k-points) on 16 vCPUs (Intel Xeon), summing to 3.3 min.", "BoltzTraP2, band interpolation and Boltzmann transport (12 atoms, 10 bands, 394 irreducible k-points): 19 s on 4 vCPUs (AMD EPYC).", "Together these used 54 vCPU-minutes."]}}